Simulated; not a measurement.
{"formula": "Zr2Bi", "space_group": "C2/m", "property": "relaxed structure and formation energy", "method": {"name": "r²SCAN", "program": "dft", "known_error": "On compounds other than oxides and halides in our tests, it missed measured formation enthalpies by 0.06 eV per atom and volumes by 1.6% on average. Its competing phases and elements may have used any of our builds. Put on one zero, their energies agreed within 0.13 meV per atom in nine of ten, but about one magnetic run in fifty ended in another state."}, "notes": ["A learned potential took the relaxation's first steps, and DFT finished it. No distortion of lower symmetry was looked for, except any that an order of spins or orbitals brings, so the crystal may be unstable against one.", "The values with spin–orbit coupling rest on a further run, with no atom moved. All the others leave it out. In our tests on four compounds of Pb, formation energies lay 0.12 eV per atom below measured enthalpies on average without the coupling, and 0.03 below with it.", "The hull is built from a list of measured and predicted phases of these elements, in the same method. Most of those were relaxed by a learned potential and then loosely by DFT, which in a few left the potential's cell as it was.", "In our tests the cohesive energies of 22 transition metals missed by 0.4 eV per atom on average, and a compound carries its elements' errors in proportion.", "Without spin–orbit coupling, which lowers free atoms of Tl, Pb, Bi and Po, the cohesive energy is too high.", "The states at the Fermi level are averaged over about 0.1 eV.", "A label such as Zr1 counts that element's sites, in the structure's order.", "The formation energy is relative to ω-Zr (lower in r²SCAN than its usual form) and rhombohedral Bi."], "values": {"formation_energy_eV_per_atom": -0.367, "energy_above_hull_meV_per_atom": 49, "cohesive_energy_eV_per_atom": 4.92, "band_gap_eV": 0.0, "states_at_fermi_level_per_eV_per_atom": 0.46, "unenhanced_sommerfeld_coefficient_mJ_per_K2_per_mol_of_atoms": 1.07, "density_g_per_cm3": 8.88, "volume_Å3_per_atom": 24.41, "magnetic_order": "none", "formation_energy_with_spin_orbit_eV_per_atom": -0.339, "band_gap_with_spin_orbit_eV": 0.0, "states_at_fermi_level_with_spin_orbit_per_eV_per_atom": 0.45, "dimensions_of_bonding": 3, "is_polar": false, "nearest_neighbours_Å": {"Zr–Bi": 3.03}, "neighbours": {"Zr1": "5 Bi (2 at 3.11, 2 at 3.14 and 1 at 3.20 Å) and 6 Zr at 3.12 to 3.74 Å", "Zr2": "3 Bi (2 at 3.03 and 1 at 3.17 Å) and 8 Zr (7 at 3.12 to 3.33 and 1 at 3.74 Å)", "Bi": "8 Zr at 3.03 to 3.20 Å and 1 Bi at 3.49 Å"}, "lowest_mixture_of_other_formulas": [{"formula": "Zr5Bi3", "space_group": "Pnma", "share_of_atoms": 0.667, "formation_energy_eV_per_atom": -0.436, "structure_is_by_analogy": true}, {"formula": "Zr3Bi", "space_group": "I-4", "share_of_atoms": 0.333, "formation_energy_eV_per_atom": -0.324, "structure_is_from": "the Materials Project"}], "energy_above_that_mixture_meV_per_atom": 32}, "structure": {"cell": {"a": 11.096, "b": 3.877, "c": 7.504, "beta": 114.86}, "sites": [["Zr", "4i", 0.0227, 0, 0.2858], ["Zr", "4i", 0.3486, 0, 0.9501], ["Bi", "4i", 0.3288, 0, 0.3592]], "relaxed_in": "r²SCAN", "before_relaxation": {"source": "a calculated one from the Alexandria database", "space_group": "C2/m", "cell": {"a": 11.131, "b": 3.895, "c": 7.459, "beta": 114.23}, "sites": [["Zr", "4i", 0.0204, 0, 0.2798], ["Zr", "4i", 0.3483, 0, 0.9482], ["Bi", "4i", 0.3294, 0, 0.3641]]}}, "notes_on_the_results": {"notes": ["The crystal lies 49 meV per atom above another structure of this formula, one built by analogy with a form of Zr₂Sb, in space group I4/mmm. That structure has a formation energy of −0.416 eV per atom and 23.8 Å³ per atom, and is listed with 6 atoms in its primitive cell. On its own mesh of k-points, that structure's gap is zero in r²SCAN.", "The relaxed crystal is itself among the listed phases, one built by analogy with a form of Hf₂Bi.", "No lower state came from starting with parallel spins."]}, "run_times": {"relaxation_and_ground_state": ["The learned potential PET-MAD, first guess at the structure, which DFT may not use (6 atoms): 14 s on 4 vCPUs (AMD EPYC).", "r²SCAN single point, 4 runs (6 atoms): from 5 s (240 k-points, light settings) to 27 s (240 k-points, spin-polarised, light settings) on 4 vCPUs, summing to 55 s.", "r²SCAN single point (6 atoms, 735 k-points): 13 s on 16 vCPUs (Intel Xeon).", "r²SCAN relaxation (6 atoms, 288 k-points, 7 steps): 10 s on 16 vCPUs (AMD EPYC).", "r²SCAN single point with band energies (6 atoms, 300 k-points, bands at 424 k-points): 10 s on 16 vCPUs (AMD EPYC).", "r²SCAN single point with density of states (6 atoms, 144 k-points, 1,152-point k-mesh for the density of states): 9 s on 16 vCPUs (Intel Xeon).", "r²SCAN+SOC single point with density of states (6 atoms, 144 k-points, 1,152-point k-mesh for the density of states): 32 s on 16 vCPUs (Intel Xeon).", "Together these used 24 vCPU-minutes."]}}